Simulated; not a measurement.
{"material": "amorphous SiO₂/largely crystalline HfO₂ with an oxide layer of 75% Sr and 25% La", "family": "dipole layers between amorphous silica and largely crystalline hafnia", "design": {"dopant": "La", "codopant": "Sr", "share": 75}, "added_cations_1e14_per_cm2": {"La": 1.81, "Sr": 5.44}, "method": "Learned potentials made this structure. NEP89 quenched the two films, and PET-MAD relaxed them, and then, with every mass set to 25 u, melted the middle of the stack at 5000 K, held it at 3200 K for 4.5 ps, cooled it to 1400 K in 9 ps and then to 100 K, and relaxed it. r²SCAN at 500 eV (PAW, Γ point, dipole correction) then relaxed it for up to 12 steps, towards 0.12 eV/Å. Atoms tagged 0 stayed where the potentials put them, and those tagged 2 moved as one body. The undoped stacks' and crystalline oxides' values were calculated beforehand in the DFT code, with the same PAW files. A threshold shift is the vacuum step of a blank, which is the same stack with a layer of HfO₂, less this stack's.", "check_against_measurements": "This method missed its check: for six elements, differences between mean shifts were 0.32 V off, where 0.25 was allowed and predicting no change gives 0.44. That supports a large change's direction, and not its size. The other quantities are unchecked. Measured with Sr alone, in other stacks: the most negative of five caps of unknown dose (Kirsch et al., Applied Physics Letters, 2008), whose shifts were 0.25 to 0.6 V in size (Sivasubramani et al., VLSI Symposium 2007).", "limits": "There is no silicon channel, gate metal or fixed charge, and the layer was put at the interface by hand. The potentials have no explicit long-range electrostatics. PET-MAD's energies favour large dipoles more than r²SCAN's do, so it probably exaggerates differences between layers. The slab's free faces can set its gap. The melt's height is fixed by an assumed volume for each oxide, which the added thickness mostly repeats.", "note": "This is one small glass. Its step scatters from glass to glass by 0.6 to 1.2 V, depending on the layer, so only the mean of many is a prediction. A state's shares are as the DFT code divides it among the atoms, and another division would give other shares.", "zero_of_the_shifts": "The blank only adds HfO₂ to HfO₂, which should shift nothing, yet its vacuum step lies 0.26 ± 0.05 V from that of the stack with no layer, for an unknown cause. So the zero of these shifts is unsure by about that much, and those from the blank were mostly more negative than the measured ones.", "threshold_shift_of_all_cells_V": {"mean": -1.017, "standard_error": 0.077, "cells": 128, "mean_from_the_stack_with_no_layer": -0.752}, "r2SCAN": {"vacuum_step_hafnia_less_silica_eV": -0.476, "slab_gap_eV": 4.122, "highest_filled_state_shares": {"O": 0.95, "Si": 0.01, "Hf": 0.02, "La": 0.0, "Sr": 0.01}, "lowest_empty_state_shares": {"O": 0.39, "Si": 0.0, "Hf": 0.6, "La": 0.0, "Sr": 0.01}, "threshold_shift_V": -0.791, "largest_force_left_eV_per_angstrom": 0.083, "dopants": {"La": {"effective_coordination_number": 5.22, "oxygen_bond_angstrom": 2.438, "share_of_its_oxygens_on_Si": 0.45, "share_of_its_oxygens_on_Hf": 0.64}, "Sr": {"effective_coordination_number": 5.85, "oxygen_bond_angstrom": 2.581, "share_of_its_oxygens_on_Si": 0.59, "share_of_its_oxygens_on_Hf": 0.55}}, "Si_O_Si_bridges": 40, "oxygens_on_one_Si": 16, "O_O_bonds": 0}, "structure_from_the_learned_potentials": {"cell_angstrom": [10.5, 10.5, 29.0], "elements": "O O Si O O O O O O Si Si O Si Si Si O O O Si O O O Si O O O Si Si O O Si O O O Si O Si O O Si O O O O O Si O Si O Si Si O O Si Si Si O O O O O Si O O O O Si Si O O O O Hf O O Hf Hf O O Hf O O O Hf O O O O O O O O O Hf O O O Hf Hf O O Hf O Hf O O Hf O Hf O Hf O O O Hf O Hf Hf O O O O O Hf Hf O Hf Hf Hf Hf O O O O O O Hf O O O O Hf O O O La Sr Sr O O Sr O O O Sr Sr Sr O O O La", "tags": "01111011100000101111101111100001011011100010001001100011011011101101010121122121111122211211222211222111122221212111122222112112111111221122222211111111111111111", "positions_angstrom": [[4.499, 5.243, 7.928], [1.637, 2.07, 9.652], [1.319, 7.134, 12.418], [3.797, 9.983, 14.098], [2.266, 10.492, 12.054], [5.368, 9.921, 7.758], [7.071, 2.138, 12.063], [9.786, 0.239, 9.621], [10.49, 6.263, 12.184], [0.792, 3.009, 8.579], [7.914, 2.068, 6.304], [8.447, 5.785, 8.438], [2.76, 0.124, 5.564], [0.438, 2.083, 5.794], [7.913, 6.775, 9.624], [2.792, 8.955, 5.15], [3.212, 3.746, 12.128], [10.11, 9.355, 11.735], [8.911, 6.185, 12.501], [6.712, 9.54, 14.074], [1.261, 8.467, 13.349], [0.823, 3.657, 5.409], [3.315, 8.072, 10.549], [6.014, 1.201, 9.741], [8.669, 8.23, 9.716], [7.589, 10.154, 11.12], [7.883, 2.411, 16.253], [3.788, 9.513, 7.952], [1.086, 4.467, 7.86], [6.609, 2.054, 5.299], [2.963, 7.455, 5.981], [5.426, 4.546, 10.303], [4.731, 3.863, 5.674], [3.928, 6.717, 9.995], [5.102, 5.795, 9.388], [4.02, 1.155, 5.145], [2.566, 4.372, 13.421], [8.49, 4.931, 13.398], [5.681, 5.089, 16.207], [8.201, 5.135, 6.981], [9.337, 1.757, 5.551], [6.716, 5.608, 6.412], [0.148, 1.37, 11.82], [8.079, 3.522, 7.008], [2.84, 0.066, 7.183], [6.01, 0.874, 8.174], [6.333, 6.883, 9.265], [5.057, 2.26, 5.832], [9.622, 5.495, 6.21], [0.068, 1.532, 10.264], [6.511, 0.86, 11.325], [3.342, 8.028, 7.458], [1.396, 0.926, 5.104], [5.08, 5.308, 6.399], [0.754, 10.077, 12.718], [7.29, 8.044, 14.178], [7.493, 1.018, 7.495], [9.272, 3.227, 15.981], [2.399, 6.094, 13.17], [1.676, 6.366, 5.998], [1.812, 7.641, 10.946], [3.78, 10.076, 12.508], [9.951, 2.9, 9.525], [4.261, 6.503, 5.601], [3.464, 9.375, 9.55], [8.081, 6.065, 11.082], [0.707, 5.04, 6.348], [9.033, 9.598, 10.558], [0.707, 1.94, 7.376], [6.167, 6.878, 13.996], [5.08, 1.998, 7.445], [4.954, 0.532, 11.877], [9.049, 4.731, 22.357], [5.636, 9.946, 20.304], [3.443, 6.461, 16.83], [3.797, 2.144, 23.463], [7.297, 2.145, 23.465], [0.196, 0.12, 18.483], [5.546, 6.094, 23.838], [0.239, 8.991, 19.739], [2.057, 9.872, 20.327], [5.516, 4.564, 20.079], [0.279, 0.262, 14.089], [5.097, 5.672, 17.965], [0.293, 8.868, 22.081], [9.05, 3.289, 23.887], [3.797, 8.867, 22.078], [7.896, 8.134, 15.744], [6.779, 3.028, 15.186], [3.801, 6.145, 21.879], [7.204, 9.976, 18.091], [0.397, 3.322, 18.664], [7.291, 8.866, 22.08], [9.042, 9.98, 22.364], [7.295, 6.147, 21.879], [9.043, 0.845, 23.837], [2.153, 4.78, 20.151], [0.295, 5.702, 19.258], [5.545, 9.984, 22.367], [7.302, 3.617, 22.071], [2.046, 3.287, 23.881], [0.195, 1.731, 19.689], [3.586, 10.194, 18.038], [4.81, 3.192, 15.971], [9.091, 4.814, 20.198], [0.298, 6.148, 21.878], [5.55, 4.733, 22.356], [5.546, 0.848, 23.844], [0.294, 7.39, 23.467], [8.908, 9.937, 20.304], [3.796, 7.391, 23.467], [2.94, 2.054, 16.049], [9.041, 8.535, 23.892], [2.448, 1.944, 19.761], [6.615, 9.961, 16.126], [7.166, 5.568, 18.335], [7.465, 3.939, 19.461], [0.296, 2.144, 23.461], [2.045, 6.092, 23.834], [3.8, 3.616, 22.069], [2.045, 0.845, 23.834], [0.293, 0.896, 21.878], [4.836, 7.446, 18.828], [7.173, 0.707, 19.607], [7.292, 7.391, 23.468], [1.179, 3.887, 14.077], [3.475, 0.119, 16.004], [2.045, 9.979, 22.362], [3.143, 8.116, 17.888], [3.674, 3.504, 19.794], [9.608, 7.397, 19.404], [7.261, 2.724, 17.769], [8.655, 2.136, 19.857], [4.89, 8.876, 16.272], [3.803, 0.896, 21.88], [2.045, 8.534, 23.89], [3.843, 0.391, 19.816], [4.008, 3.881, 17.848], [7.293, 0.897, 21.881], [0.298, 3.617, 22.067], [5.542, 8.538, 23.896], [2.049, 4.731, 22.356], [9.046, 6.094, 23.836], [5.548, 3.291, 23.882], [8.198, 0.854, 15.93], [1.097, 3.703, 16.436], [6.135, 4.392, 12.663], [8.139, 5.54, 15.963], [1.575, 7.541, 19.003], [5.325, 1.075, 16.129], [9.381, 2.483, 13.492], [3.802, 4.283, 14.561], [0.104, 5.607, 17.338], [4.056, 8.546, 11.944], [10.215, 9.574, 16.0], [3.921, 2.607, 10.312], [7.198, 7.788, 19.716], [2.17, 9.011, 16.264], [5.287, 1.907, 19.628], [8.544, 7.601, 13.233], [3.993, 7.378, 14.697]]}, "structure_after_r2SCAN": {"cell_angstrom": [10.5, 10.5, 29.0], "elements": "O O Si O O O O O O Si Si O Si Si Si O O O Si O O O Si O O O Si Si O O Si O O O Si O Si O O Si O O O O O Si O Si O Si Si O O Si Si Si O O O O O Si O O O O Si Si O O O O Hf O O Hf Hf O O Hf O O O Hf O O O O O O O O O Hf O O O Hf Hf O O Hf O Hf O O Hf O Hf O Hf O O O Hf O Hf Hf O O O O O Hf Hf O Hf Hf Hf Hf O O O O O O Hf O O O O Hf O O O La Sr Sr O O Sr O O O Sr Sr Sr O O O La", "tags": "01111011100000101111101111100001011011100010001001100011011011101101010121122121111122211211222211222111122221212111122222112112111111221122222211111111111111111", "positions_angstrom": [[4.499, 5.243, 7.928], [1.605, 2.071, 9.666], [1.234, 7.174, 12.387], [3.668, 10.068, 14.091], [2.176, 10.528, 12.028], [5.368, 9.921, 7.758], [6.977, 2.164, 12.065], [9.732, 0.268, 9.609], [10.378, 6.345, 12.191], [0.792, 3.009, 8.579], [7.914, 2.068, 6.304], [8.447, 5.785, 8.438], [2.76, 0.124, 5.564], [0.438, 2.083, 5.794], [7.88, 6.797, 9.598], [2.792, 8.955, 5.15], [3.08, 3.735, 12.136], [10.056, 9.377, 11.717], [8.794, 6.269, 12.502], [6.553, 9.626, 14.043], [1.208, 8.5, 13.324], [0.823, 3.657, 5.409], [3.261, 8.098, 10.545], [5.98, 1.205, 9.736], [8.618, 8.265, 9.689], [7.536, 10.175, 11.12], [7.688, 2.548, 16.205], [3.788, 9.513, 7.952], [1.086, 4.467, 7.86], [6.609, 2.054, 5.299], [2.963, 7.455, 5.981], [5.364, 4.588, 10.344], [4.731, 3.863, 5.674], [3.904, 6.762, 9.981], [5.072, 5.817, 9.392], [4.02, 1.155, 5.145], [2.44, 4.421, 13.404], [8.37, 5.024, 13.409], [5.478, 5.185, 16.24], [8.201, 5.135, 6.981], [9.337, 1.757, 5.551], [6.716, 5.608, 6.412], [0.047, 1.424, 11.814], [8.079, 3.522, 7.008], [2.84, 0.066, 7.183], [6.01, 0.874, 8.174], [6.306, 6.893, 9.218], [5.057, 2.26, 5.832], [9.622, 5.495, 6.21], [0.013, 1.562, 10.26], [6.447, 0.872, 11.332], [3.342, 8.028, 7.458], [1.396, 0.926, 5.104], [5.08, 5.308, 6.399], [0.683, 10.097, 12.719], [7.154, 8.141, 14.168], [7.493, 1.018, 7.495], [9.086, 3.349, 15.932], [2.301, 6.124, 13.119], [1.676, 6.366, 5.998], [1.751, 7.652, 10.913], [3.688, 10.12, 12.498], [9.929, 2.924, 9.492], [4.261, 6.503, 5.601], [3.43, 9.394, 9.54], [8.017, 6.111, 11.064], [0.707, 5.04, 6.348], [8.977, 9.63, 10.545], [0.707, 1.94, 7.376], [6.043, 6.956, 14.042], [5.08, 1.998, 7.445], [4.873, 0.55, 11.85], [8.818, 4.872, 22.352], [5.409, 10.076, 20.296], [3.233, 6.582, 16.833], [3.566, 2.285, 23.457], [7.066, 2.286, 23.459], [-0.02, 0.237, 18.474], [5.315, 6.234, 23.832], [0.019, 9.114, 19.745], [1.845, 9.99, 20.315], [5.283, 4.682, 20.074], [0.187, 0.288, 14.08], [4.877, 5.786, 17.986], [0.062, 9.008, 22.076], [8.819, 3.429, 23.881], [3.566, 9.007, 22.073], [7.77, 8.258, 15.726], [6.576, 3.153, 15.144], [3.57, 6.286, 21.874], [6.992, 10.102, 18.069], [0.178, 3.422, 18.634], [7.06, 9.006, 22.074], [8.811, 10.12, 22.359], [7.064, 6.287, 21.874], [8.812, 0.986, 23.832], [1.915, 4.91, 20.144], [0.072, 5.836, 19.256], [5.314, 10.124, 22.362], [7.071, 3.757, 22.066], [1.815, 3.427, 23.875], [-0.036, 1.85, 19.678], [3.39, 10.321, 18.02], [4.614, 3.292, 15.991], [8.872, 4.934, 20.188], [0.067, 6.288, 21.872], [5.319, 4.874, 22.35], [5.315, 0.989, 23.838], [0.063, 7.531, 23.462], [8.683, 10.072, 20.295], [3.565, 7.532, 23.462], [2.758, 2.166, 16.037], [8.81, 8.675, 23.886], [2.221, 2.071, 19.768], [6.433, 10.082, 16.099], [6.948, 5.716, 18.361], [7.248, 4.068, 19.454], [0.065, 2.284, 23.456], [1.814, 6.232, 23.828], [3.569, 3.756, 22.064], [1.814, 0.985, 23.829], [0.062, 1.037, 21.873], [4.617, 7.568, 18.822], [6.946, 0.824, 19.596], [7.061, 7.531, 23.463], [1.037, 3.96, 14.049], [3.293, 0.225, 15.982], [1.814, 10.119, 22.357], [2.93, 8.241, 17.884], [3.436, 3.636, 19.792], [9.388, 7.528, 19.406], [7.067, 2.893, 17.718], [8.425, 2.259, 19.84], [4.715, 8.987, 16.272], [3.572, 1.037, 21.875], [1.814, 8.675, 23.885], [3.621, 0.526, 19.798], [3.749, 4.01, 17.844], [7.062, 1.037, 21.876], [0.067, 3.757, 22.062], [5.312, 8.678, 23.891], [1.818, 4.871, 22.35], [8.815, 6.234, 23.83], [5.317, 3.431, 23.877], [8.001, 0.983, 15.903], [0.914, 3.85, 16.422], [6.037, 4.404, 12.742], [7.927, 5.664, 15.984], [1.35, 7.66, 18.992], [5.138, 1.184, 16.111], [9.316, 2.581, 13.473], [3.648, 4.384, 14.559], [-0.12, 5.746, 17.338], [3.969, 8.58, 11.954], [10.034, 9.661, 16.015], [3.893, 2.638, 10.338], [6.977, 7.924, 19.714], [1.993, 9.116, 16.248], [5.066, 2.028, 19.593], [8.394, 7.694, 13.2], [3.846, 7.445, 14.703]]}, "run_times": ["melt and quench of 2 cells with the learned potential PET-MAD, 64 runs (161 atoms): 2,054 to 5,359 s each on 4 vCPUs (AMD EPYC, Intel Xeon).", "r²SCAN relaxation, 128 runs (161 atoms): 134 to 1,491 s each on 16 vCPUs (AMD EPYC, Intel Xeon).", "HSE06 single point, 4 runs (161 atoms): 350 to 534 s each on 16 vCPUs (AMD EPYC)."]}